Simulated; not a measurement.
{"formula": "Sc2NiAg", "space_group": "P4/mmm", "property": "relaxed structure and formation energy", "method": {"name": "r²SCAN", "program": "dft", "known_error": "On alloys and other crystals with few anions or none in our tests, it missed measured formation enthalpies by 0.05 eV per atom and volumes by 1.5% on average. Its competing phases and elements may have used any of our builds. Put on one zero, their energies agreed within 0.13 meV per atom in nine of ten, but about one magnetic run in fifty ended in another state."}, "notes": ["A learned potential took the relaxation's first steps, and DFT finished it. No distortion of lower symmetry was looked for, except any that an order of spins or orbitals brings, so the crystal may be unstable against one.", "The hull is built from a list of measured and predicted phases of these elements, in the same method. Most of those were relaxed by a learned potential and then loosely by DFT, which in a few left the potential's cell as it was.", "In our tests the cohesive energies of 22 transition metals missed by 0.4 eV per atom on average, and a compound carries its elements' errors in proportion.", "The states at the Fermi level are averaged over about 0.1 eV.", "The formation energy is relative to hcp Sc (ferromagnetic in r²SCAN, unlike the real metal; the moments lower that metal by about 40 meV per Sc atom), ferromagnetic fcc Ni and fcc Ag.", "Our list of phases has no other structure of this formula, so none was compared."], "values": {"formation_energy_eV_per_atom": -0.365, "energy_above_hull_meV_per_atom": 2, "cohesive_energy_eV_per_atom": 4.26, "band_gap_eV": 0.0, "states_at_fermi_level_per_eV_per_atom": 0.72, "unenhanced_sommerfeld_coefficient_mJ_per_K2_per_mol_of_atoms": 1.7, "density_g_per_cm3": 6.01, "volume_Å3_per_atom": 17.73, "magnetic_order": "none", "dimensions_of_bonding": 3, "is_polar": false, "nearest_neighbours_Å": {"Sc–Ni": 2.74, "Sc–Ag": 2.97}, "neighbours": {"Sc": "4 Ni at 2.74 Å, 4 Ag at 2.97 Å and 5 Sc (1 at 3.06 and 4 at 3.21 Å)", "Ni": "8 Sc at 2.74 Å and 4 Ni at 3.21 Å", "Ag": "8 Sc at 2.97 Å and 4 Ag at 3.21 Å"}, "shortest_distances_of_other_pairs_Å": {"Ni–Ag": 3.45}, "lowest_mixture_of_other_formulas": [{"formula": "Sc3Ni2Ag", "space_group": "P4/mmm", "share_of_atoms": 0.75, "formation_energy_eV_per_atom": -0.401, "structure_is_by_analogy": true}, {"formula": "ScAg", "space_group": "Pm-3m", "share_of_atoms": 0.25, "formation_energy_eV_per_atom": -0.266, "structure_is_from": "the Materials Project"}], "energy_above_that_mixture_meV_per_atom": 2}, "structure": {"cell": {"a": 3.207, "c": 6.895}, "sites": [["Sc", "2g", 0, 0, 0.2221], ["Ni", "1c", 0.5, 0.5, 0], ["Ag", "1d", 0.5, 0.5, 0.5]], "relaxed_in": "r²SCAN", "before_relaxation": {"source": "a calculated one from the Alexandria database", "space_group": "P4/mmm", "cell": {"a": 3.225, "c": 6.982}, "sites": [["Sc", "2g", 0, 0, 0.2209], ["Ni", "1c", 0.5, 0.5, 0], ["Ag", "1d", 0.5, 0.5, 0.5]]}}, "notes_on_the_results": {"notes": ["The relaxed crystal is itself among the listed phases, one from Alexandria.", "No lower state came from starting with parallel or opposed spins. The first, coarse run had moments, which died in the relaxation."]}, "run_times": {"relaxation_and_ground_state": ["The learned potential PET-OMat, first guess at the structure, which DFT may not use (4 atoms): 8 s on 4 vCPUs (AMD EPYC).", "r²SCAN single point, 17 runs: from 5 s (4 atoms, 432 k-points, light settings) to 23 s (8 atoms, 216 k-points, spin-polarised, light settings) on 4 vCPUs (AMD EPYC), summing to 3.5 min.", "r²SCAN relaxation, 2 runs (4 atoms, 512 k-points, spin-polarised, 5 steps): 19 to 20 s each on 4 vCPUs (AMD EPYC).", "r²SCAN relaxation (4 atoms, 2,904 k-points, 5 steps): 10 s on 16 vCPUs (AMD EPYC).", "r²SCAN single point with band energies (4 atoms, 576 k-points, bands at 277 k-points): 14 s on 4 vCPUs (AMD EPYC).", "Together these used 21 vCPU-minutes."]}}